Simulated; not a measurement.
{"formula": "Sc4FePd3", "space_group": "P4/mmm", "property": "magnetic moments under pressure", "method": {"name": "r²SCAN, from cells of slightly less and more volume with the shape and atoms relaxed, at 0 K", "program": "dft", "known_error": "In our tests of r²SCAN on three strongly magnetic metals, the net moment's fall with pressure was within 12% of the measured one in two of them, but three times too small in YFe₂, and in 29 crystals whose d ln m/d ln V was 1 or more, another meta-GGA found no magnetic order in half, and typically differed by a factor of two in the rest."}, "notes": ["The remaining notes are on the crystal's structure and ground state.", "r²SCAN puts the magnetic metals Cr, Fe and Co too low in energy beside many of their compounds, so one that has been made can seem unstable, most of all where that element is among its competing phases.", "r²SCAN can give a metal moments that are too large, or that the real one lacks, and can choose the wrong order."], "caution": "The crystal's structure or ground state is in some doubt; see the notes after the results.", "values": {"log_moment_slope_with_log_volume": 2.01, "hydrostatic_bulk_modulus_GPa": 103}, "structure": {"cell": {"a": 3.278, "c": 13.019}, "sites": [["Sc", "2g", 0, 0, 0.1187], ["Sc", "2g", 0, 0, 0.3734], ["Fe", "1c", 0.5, 0.5, 0], ["Pd", "1d", 0.5, 0.5, 0.5], ["Pd", "2h", 0.5, 0.5, 0.252]], "relaxed_in": "r²SCAN", "starting_structure": "a calculated one from the Alexandria database"}, "ground_state": {"method": "r²SCAN", "program": "dft", "energy_above_hull_meV_per_atom": 54, "magnetic_order": "ferromagnetic", "kind_of_order_is_decided_in_this_method": false}, "notes_on_the_results": {"notes": ["With 2% less and more volume (steps of 0.02 in ln V), and the shape and atoms relaxed, in the same magnetic order, the pressure changes by +2.16 and −1.95 GPa, which is a bulk modulus of 103 GPa. Each 1% of volume changes a by 0.33% and c by 0.34%.", "The integral of the spin density's size, which is 0.46 μB per atom, changes by −4.18% when squeezed and by +3.85% when stretched, so d ln m/d ln V is 2.01. The net moment changes by −0.075 and +0.101 μB per formula unit.", "The remaining notes are on the crystal's structure and ground state.", "The magnetic order is undecided, since the lowest states are too close to rank with confidence."]}, "run_times": {"this_property": ["r²SCAN relaxation in a fixed cell, 7 runs (8 atoms, 676 k-points, spin-polarised): from 22 s to 48 s (both of those: 3 steps) on 16 vCPUs (AMD EPYC), summing to 3.3 min."]}}